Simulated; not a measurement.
{"formula": "ScGeTaO6", "space_group": "P4_2nm", "property": "effective masses", "method": {"name": "r²SCAN without spin–orbit coupling or phonons, as the bare bands' conductivity masses, averaged over each edge's carriers at 300 K", "program": "The DFT code and BoltzTraP2 26.3.1", "known_error": "In our tests against HSE06 with spin–orbit coupling, r²SCAN's mean masses were 8% off for the electrons of 12 semiconductors and 13% off for the holes of nine, which were mostly too light."}, "notes": ["A carrier's mass is the harmonic mean over directions.", "The distance to the next band is the least at one k-point, among the states within 0.1 eV of the edge.", "The remaining notes are on the crystal's structure and ground state.", "The gap in r²SCAN is typically 20 to 30% too narrow, by our tests."], "values": {"electron_mass_mₑ": 1.2, "electron_masses_by_direction_mₑ": {"in the ab plane": 2.9, "along c": 0.56}, "electron_density_of_states_mass_mₑ": 1.6, "effective_density_of_conduction_states_at_300_K_per_cm3": 4.9e+19, "conduction_bottom_at": "Γ", "distance_to_the_next_conduction_band_eV": 1.09, "hole_mass_mₑ": 1.9, "hole_masses_by_direction_mₑ": {"in the ab plane": 1.8, "along c": 2.2}, "hole_density_of_states_mass_mₑ": 1.9, "effective_density_of_valence_states_at_300_K_per_cm3": 6.7e+19, "valence_top_at": "Γ", "distance_to_the_next_valence_band_eV": 0.28}, "structure": {"cell": {"a": 4.649, "c": 9.135}, "sites": [["Sc", "2a", 0, 0, 0], ["Ge", "2a", 0, 0, 0.3303], ["Ta", "2a", 0, 0, 0.6673], ["O", "4c", 0.1836, 0.1836, 0.4898], ["O", "4c", 0.1962, 0.1962, 0.178], ["O", "4c", 0.208, 0.208, 0.8192]], "relaxed_in": "r²SCAN", "starting_structure": "a calculated one from the Alexandria database"}, "ground_state": {"method": "r²SCAN", "program": "dft", "energy_above_hull_meV_per_atom": 57, "magnetic_order": "none"}, "run_times": {"this_property": ["r²SCAN single point with band energies, 3 runs (18 atoms, 75 k-points): from 8 s (bands at 1 k-point) to 17 s (bands at 40 k-points) on 4 vCPUs (AMD EPYC), summing to 35 s.", "r²SCAN single point with band energies, 4 runs (18 atoms, 75 k-points): from 14 s (bands at 126 k-points) to 37 s (bands at 320 k-points) on 16 vCPUs, summing to 1.8 min.", "BoltzTraP2, band interpolation and Boltzmann transport (18 atoms, 3 bands, 353 irreducible k-points): 10 s on 4 vCPUs (AMD EPYC).", "Together these used 31 vCPU-minutes."]}}